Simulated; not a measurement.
{"formula": "TeO3", "space_group": "R-3c", "property": "doping limits", "method": {"name": "r²SCAN supercells of the charged native defects, at one k-point, corrected for their size, and set against HSE06's band edges", "program": "VASP 6.6.1, with our DFT code for the band edges and the permittivity, and pydefect 0.10.1 for the correction", "known_error": "Where two crystals' limits differed by 0.75 eV or more, the one with the lower value had reached the higher measured carrier density in 26 of 26 p-type pairs, mostly against three oxides, and 36 of 47 n-type ones, and in wide gaps the limits can be too hopeful by 0.7 eV or more."}, "notes": ["The limits are from vacancies of Te and O; interstitial Te and O; the antisites O on Te and Te on O. Net charges are in brackets, with any spin. With its electrons paired, each is taken at its usual charges, or, if it has none, at growing charges of both signs, up to one that is too great for it, and beyond 4 only as far as its ions' full charges lead. Unpaired electrons are tried where one of those states has a level for them. A listed state needn't be the defect's stable one anywhere in the gap, and at a high charge may include carriers that the host traps beside it. The supercell has 64 atoms, and its images lie 9.9 Å apart. There, at one mean-value k-point, away from Γ, VASP relaxed 55 defect structures with PBEsol, and then, with r²SCAN, each defect's best at each charge that it held. A relaxation stops, often at its first step in the second functional, once it is predicted to gain under 4 meV more in the first or 8 meV in the second, and that gain is counted. One that runs out of steps may have up to 50 meV left. The size correction (after Kumagai and Oba) uses a static permittivity of 11.6 to 14.7 by axis.", "A limit is the Fermi level at which the first of these native defects costs nothing, and says nothing of whether a dopant dissolves or is shallow.", "The remaining notes are on the crystal's structure and ground state.", "The gap in r²SCAN is typically 20 to 30% too narrow, by our tests."], "caution": "Some of these results are doubtful; see the notes after them.", "values": {"host_band_gap_eV": 2.93, "p_type_limit_above_valence_band_eV": 1.11, "n_type_limit_below_conduction_band_eV": -2.07, "growth_for_these_limits": "the one that needs the least gas", "are_only_lower_bounds": true}, "structure": {"cell": {"a": 4.945, "c": 13.079}, "sites": [["Te", "6b", 0, 0, 0], ["O", "18e", 0.3644, 0, 0.25]], "relaxed_in": "r²SCAN", "starting_structure": "a measured one from the Crystallography Open Database"}, "ground_state": {"method": "r²SCAN", "program": "our DFT code", "energy_above_hull_meV_per_atom": 0, "magnetic_order": "none"}, "notes_on_the_results": {"notes": ["Aligned by the mean electrostatic potential, HSE06's valence-band top lies 0.90 eV below r²SCAN's, and its conduction-band bottom 0.14 eV above r²SCAN's, whose gap is 1.90 eV with the supercell's settings. These values leave out spin–orbit coupling, which hardly changes the ground state's gap. The chemical potentials are bounded by the crystal's competing phases, calculated in our DFT code with r²SCAN at 0 K, and by O₂ at 1000 K and 1 bar, with free energies from CODATA and the NIST-JANAF tables. Any lower form of its own formula is ignored.", "p-type limit: 1.11 eV, counted from the valence-band top into the gap. With the Fermi level there, interstitial Te (4+) costs nothing. This is with chemical potentials, counted from the elements at 0 K, of −2.39 eV for Te and −0.45 eV for O, in equilibrium with solid Te₂O₅ from the Materials Project. By these energies the crystal can't form from O₂ at 1000 K and 1 bar (−1.10 eV for O), so the growth that needs the least of that gas is taken, whether or not it is the best. For p-type doping it is usually the worst.", "In that growth, with the Fermi level at the valence-band top, the formation energies, in the order in which the donors would pin it, are −4.45 eV for interstitial Te (4+), −4.90 eV for interstitial Te (5+, spin 1/2), −1.91 eV for the O vacancy (2+), −5.48 eV for interstitial Te (6+), −4.98 eV for Te on O (6+), −4.12 eV for Te on O (5+, spin 1/2), −3.13 eV for Te on O (4+), −2.00 eV for interstitial Te (3+, spin 1/2), −1.35 eV for Te on O (3+, spin 1/2), 0.12 eV for the O vacancy (+, spin 1/2), 0.64 eV for Te on O (2+), 3.16 eV for O on Te (5+, spin 3/2), 3.36 eV for O on Te (4+, spin 2), 4.46 eV for O on Te (3+, spin 1/2), 5.08 eV for O on Te (2+, spin 1) and 7.57 eV for O on Te (+, spin 1/2). Interstitial Te (4+) has 6 O at 2.09 to 2.29 Å.", "n-type limit: −2.07 eV, counted from the conduction-band bottom into the gap, and so inside the band. Only with the Fermi level there would the Te vacancy (6−) cost nothing. This is in the same growth.", "In that growth, with the Fermi level at the conduction-band bottom, the formation energies, in the order in which the acceptors would pin it, are 12.39 eV for the Te vacancy (6−), 11.31 eV for the Te vacancy (5−, spin 1/2), 5.25 eV for interstitial O (2−), 11.07 eV for O on Te (4−), 10.28 eV for O on Te (3−, spin 1/2), 10.03 eV for O on Te (2−, spin 1), 5.20 eV for interstitial O (−, spin 1/2) and 10.24 eV for O on Te (−, spin 1/2). Where a defect costs more at a greater charge, by these energies it never takes that charge with the Fermi level in the gap. Around the Te vacancy (6−), its 6 nearest O (at first 1.92 Å away) move about 0.05 Å outwards.", "HSE06 often falls short in a gap this wide. DD-RSH-CAM, a hybrid whose exact exchange follows the crystal's screening in r²SCAN, puts the band edges 4.1 eV apart, by our DFT code and without spin–orbit coupling. In oxides that is often 0.5 eV or more too wide. With its edges in place of HSE06's, the same defects would give an n-type limit of −1.88 eV. In our tests on four oxides and nitrides, published n-type limits lay within about 0.2 eV of DD-RSH-CAM's, and three p-type ones between the two hybrids'.", "Te on O (8+) and Te on O (7+) are left out, since each doesn't hold that charge here, and takes electrons from the valence band or from distant atoms. O on Te (6−), O on Te (5−), Te on O (2−) and Te on O (−) are left out, since each doesn't hold that charge here, and gives electrons to the conduction band or to distant atoms. Whether a defect holds a charge was tested only in PBEsol or r²SCAN, so a state that is left out might be held with the Fermi level between r²SCAN's band edge and HSE06's. The n-type limit lies beyond r²SCAN's own band edge, so such a state could pin the Fermi level sooner. A hole or an electron in a wide orbital that is made of a band's own states is taken to move with that band's edge from r²SCAN to HSE06. The formation energies above include that change, which is 0.14 eV for interstitial Te (3+, spin 1/2). Far inside a band, a charge state that wasn't calculated can form first. So may one that the defect doesn't hold at the band's edge. Such a limit can therefore be too hopeful, by up to about 1 eV.", "A separate study of the O vacancy found a state at a charge of −2 that isn't counted here. In the same growth it would put the n-type limit at −0.96 eV, so the one that is given may be too hopeful."]}, "run_times": {"this_property": ["Our DFT code, r²SCAN single point (8 atoms, 100 k-points): 5 s on 4 vCPUs (AMD EPYC).", "Our DFT code, HSE06 single point with band energies (8 atoms, 100 k-points, bands at 2 k-points): 22 s on 16 vCPUs (AMD EPYC).", "Our DFT code, r²SCAN single point with band energies (8 atoms, 6×6×6 k-mesh, bands at 4 k-points): 5 s on 4 vCPUs (AMD EPYC).", "Our DFT code, r²SCAN DFPT Γ-point phonons, permittivity and Born charges with their ground state (8 atoms, 196 k-points, 196-point k-mesh for the density and further k-points of its own for the field's response): 22 s on 16 vCPUs (AMD EPYC).", "pydefect, finite-size charge corrections, 85 runs: 1 to 3 s each on 4 vCPUs, summing to 3.1 min.", "Our DFT code, r²SCAN DFPT permittivity and Born charges with their ground state (8 atoms, 196 k-points, 196-point k-mesh for the density and further k-points of its own for the field's response): 12 s on 16 vCPUs (AMD EPYC).", "Our DFT code, RPA@r²SCAN dielectric matrix at one q-point with its ground state (8 atoms, 9 k-points, 829 empty bands, 150 eV screening cutoff): 11 s on 4 vCPUs (AMD EPYC).", "Our DFT code, DD-RSH-CAM single point (8 atoms, 100 k-points): 12 s on 16 vCPUs (AMD EPYC).", "Our DFT code, DD-RSH-CAM's screened stand-in single point with band energies (8 atoms, 100 k-points, bands at 2 k-points): 20 s on 16 vCPUs (AMD EPYC).", "Its runs, timed or not, include those on the perfect crystal, and any on an element, but not those behind its hull of competing phases."]}}